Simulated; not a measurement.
{"formula": "C8H24MnN2Se10Sn4", "space_group": "I-4", "property": "refractive index and optical absorption", "method": {"name": "r²SCAN+rVV10 by independent particles, moved to HSE06's gap, without excitons, local fields, phonons or spin–orbit coupling", "program": "dft", "known_error": "We have no test on magnets, and in our tests on 54 other crystals with direct gaps over 1.2 eV, it missed the refractive index measured below the gap by 3% on average."}, "notes": ["In a magnet one shift for all transitions is crude, and those within an ion's own shell, which colour many such crystals, are missing.", "The onsets share the error of HSE06's gap. In our tests on eight chalcogenides of divalent manganese, HSE06 missed the measured gap by 0.3 eV on average, and was about 1 eV too narrow in the one oxide.", "The remaining notes are on the crystal's structure and ground state.", "Without a U, the gap in r²SCAN+rVV10 of a compound with moments on an open d shell can be several times too narrow.", "r²SCAN+rVV10 can choose the wrong magnetic order, or give one to a crystal that really has none."], "caution": "Some of these results are doubtful; see the notes after them.", "values": {"refractive_index_at_long_wavelengths": 2.17, "electronic_permittivity": 4.69, "refractive_index_at_589_nm": 2.37, "refractive_index_at_589_nm_by_polarisation": {"across c": 2.36, "along c": 2.4}, "birefringence_at_long_wavelengths": 0.024, "birefringence_at_589_nm": 0.041, "abbe_number": null, "onset_of_direct_absorption_at_1_per_μm_eV": 2.24, "onset_above_band_gap_eV": 0.12, "onset_of_direct_absorption_at_10_per_μm_eV": 2.83, "direct_absorption_at_589_nm_per_μm": 0, "efficiency_of_an_ideal_solar_cell_0.5_μm_thick_by_direct_absorption_percent": 16.8}, "structure": {"cell": {"a": 9.835, "c": 15.335}, "sites": [["N", "2a", 0, 0, 0], ["N", "2c", 0, 0.5, 0.25], ["H", "8g", 0.0284, 0.149, 0.0961], ["H", "8g", 0.0512, 0.3611, 0.1517], ["H", "8g", 0.0699, 0.1353, 0.9028], ["H", "8g", 0.0585, 0.7046, 0.2355], ["H", "8g", 0.0908, 0.3751, 0.3453], ["H", "8g", 0.095, 0.8087, 0.0143], ["Mn", "2b", 0, 0, 0.5], ["Sn", "8g", 0.0829, 0.3117, 0.6567], ["C", "8g", 0.0361, 0.6182, 0.1934], ["C", "8g", 0.0549, 0.8887, 0.0562], ["Se", "4f", 0, 0.5, 0.5548], ["Se", "8g", 0.1101, 0.7832, 0.7485], ["Se", "8g", 0.1293, 0.8069, 0.4292]], "relaxed_in": "r²SCAN+rVV10", "starting_structure": "a calculated one from the Materials Project"}, "ground_state": {"method": "r²SCAN+rVV10", "program": "dft", "energy_above_hull_meV_per_atom": 66, "magnetic_order": "antiferromagnetic"}, "notes_on_the_results": {"notes": ["Every transition is moved up by 0.78 eV, which makes the least direct gap 2.12 eV, as in HSE06. That is also its band gap.", "The transition across r²SCAN+rVV10's least direct gap is weak: its Kane energy 2|p|²/m is 0.33 eV, as a mean over polarisations (0.00 across c and 0.98 along c). The first transition at that point whose mean Kane energy is 1 eV or more lies 1.41 eV higher.", "Some polarisation reaches 1 per μm at 2.13 eV, and at 2.37 eV all of them do, a spread of 0.23 eV. By axis, it is first reached at 2.36 eV across c and 2.13 eV along c.", "Up to 9 eV, the mean ε₂, smoothed by 0.1 eV, has peaks of 1.2 at 2.9 eV, 3.6 at 3.9 eV, 6.0 at 5.2 eV and 6.5 at 6.9 eV.", "The mean index rises by 0.0869 from 656 to 486 nm, for an Abbe number of 15.8, which doesn't count, since the crystal absorbs at or near those wavelengths.", "Sunlight (AM1.5G) offers 12.1 mA/cm² above the band gap of 2.12 eV, of which a film 500 nm thick on a mirror, with no reflection at its front, absorbs 10.0. With only the radiative loss of a perfect absorber with that gap, a film's efficiency would be 16.8%.", "The order of its spins splits polarisations that the given structure makes alike, so the spread of the onsets is unsure, and the birefringence may owe something to that order.", "The remaining notes are on the crystal's structure and ground state.", "The spins lie 9.8 Å or more apart and hardly couple, so they would be paramagnetic at all but the lowest temperatures."]}, "run_times": {"this_property": ["HSE06 single point (98 atoms, 4 k-points, spin-polarised): 45 s on 32 vCPUs (AMD EPYC).", "r²SCAN+rVV10 single point with independent-particle optics (98 atoms, 32 k-points, 614 bands, k·p interpolation between the k-points, spin-polarised): 10 min on 16 vCPUs (AMD EPYC).", "r²SCAN+rVV10 single point with independent-particle optics (98 atoms, 32 k-points, 1 k-point for the optics, 136 empty bands, spin-polarised): 8.0 min on 16 vCPUs (AMD EPYC).", "Together these used 5.2 vCPU-hours."]}}